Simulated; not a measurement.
{"formula": "CoCrSbO6", "space_group": "P4_2nm", "property": "refractive index and optical absorption", "method": {"name": "r²SCAN+U by independent particles, moved to HSE06's gap, without excitons, local fields, phonons or spin–orbit coupling", "program": "dft", "known_error": "In our test on pyrite, in which so large a shift was set by d levels, this method put the edge of absorption over 1 eV too high."}, "notes": ["The onsets share the error of HSE06's gap. In our tests on 44 magnetic insulators of 3d metals, HSE06 missed the measured gap, mostly an edge of absorption, by 0.7 eV on average, and was usually too wide.", "The remaining notes are on the crystal's structure and ground state.", "r²SCAN+U can choose the wrong magnetic order, or give one to a crystal that really has none."], "caution": "Some of these results are doubtful; see the notes after them.", "structure": {"cell": {"a": 4.482, "c": 8.942}, "sites": [["Co", "2a", 0, 0, 0], ["Cr", "2a", 0, 0, 0.3331], ["Sb", "2a", 0, 0, 0.6657], ["O", "4c", 0.1886, 0.1886, 0.1666], ["O", "4c", 0.1995, 0.1995, 0.8372], ["O", "4c", 0.1979, 0.1979, 0.4956]], "relaxed_in": "r²SCAN+U (U = 2.3 eV on Co and 1 eV on Cr)", "starting_structure": "a calculated one from the Alexandria database"}, "values": {"refractive_index_at_long_wavelengths": 2.45, "electronic_permittivity": 5.98, "refractive_index_at_589_nm": 2.81, "refractive_index_at_589_nm_by_polarisation": {"across c": 2.72, "along c": 2.98}, "birefringence_at_long_wavelengths": 0.113, "birefringence_at_589_nm": 0.254, "abbe_number": null, "onset_of_direct_absorption_at_1_per_μm_eV": 2.29, "onset_above_band_gap_eV": 0.08, "onset_of_direct_absorption_at_10_per_μm_eV": 2.29, "direct_absorption_at_589_nm_per_μm": 0, "efficiency_of_an_ideal_solar_cell_0.5_μm_thick_by_direct_absorption_percent": 15.9}, "ground_state": {"method": "r²SCAN+U", "program": "dft", "energy_above_hull_meV_per_atom": 54, "magnetic_order": "antiferromagnetic"}, "notes_on_the_results": {"notes": ["The shift to HSE06's gap, of 1.49 eV, is probably set by d or f levels. It would then be false for the other transitions, and this spectrum far from the real one.", "Every transition is moved up by 1.49 eV, which makes the least direct gap 2.29 eV, as in HSE06. The band gap in HSE06 is 2.21 eV, and without phonons nothing is absorbed between the two.", "The transition across r²SCAN+U's least direct gap is weak: its Kane energy 2|p|²/m is 0.03 eV, as a mean over polarisations (0.01 across c and 0.08 along c). That is summed over the 2 transitions within about 0.03 eV of the lowest. No transition at that point up to 3.0 eV higher has a mean Kane energy of 1 eV. But absorption is strong just above that gap, so the transition across the least direct gap doesn't describe the edge.", "Up to 9 eV, the mean ε₂, smoothed by 0.1 eV, has peaks of 2.9 at 2.4 eV, 4.1 at 3.1 eV, 6.0 at 5.2 eV and 7.3 at 7.0 eV.", "The mean index doesn't rise from 656 nm to 486, where it is 2.67 and 2.42, so it has no Abbe number.", "Sunlight (AM1.5G) offers 10.4 mA/cm² above the band gap of 2.21 eV, of which a film 500 nm thick on a mirror, with no reflection at its front, absorbs 9.0 by direct transitions. With only the radiative loss of a perfect absorber with that gap, a film's efficiency would be 15.9%. That is as uncertain as the absorption near the edge.", "The shift exceeds the gap that it corrects, so the strength of the absorption near the edge is uncertain. Where that absorption is strong, the index is uncertain too, even at long wavelengths. In a magnet one shift for all transitions is crude, and those within an ion's own shell, which colour many such crystals, are missing. Its magnetic order, with its orbitals, has less symmetry than the given structure, and so adds to any difference between polarisations. Domains, or warmth, would average that part out. If p, d or f levels of Sb form a band edge, spin–orbit coupling mixes them, which can brighten a weak or forbidden transition, though not one that parity forbids.", "If this gap lies between the filled and the empty d levels of Co, HSE06 may overstate it, since in pyrite it sets such levels over 1 eV farther apart than GW does (Zhang and Jiang, 2021, Front. Chem. 9, 747972). The onsets would then be too high, and the index too low.", "The remaining notes are on the crystal's structure and ground state.", "In our tests on oxides of tetravalent or pentavalent Cr, so narrow a gap in r²SCAN with a U was typically a quarter of HSE06's. So it may be several times too narrow, though the only one that we could set against measurement was too wide."]}, "run_times": {"this_property": ["HSE06 single point with band energies (36 atoms, 32 k-points, bands at 4 k-points, spin-polarised): 2.5 min on 32 vCPUs (AMD EPYC).", "r²SCAN+U single point with independent-particle optics (36 atoms, 144 k-points, 36-point k-mesh for the optics, 292 bands, k·p interpolation between the k-points, spin-polarised): 1.9 min on 16 vCPUs (AMD EPYC).", "r²SCAN+U single point with independent-particle optics (36 atoms, 144 k-points, 1 k-point for the optics, 84 empty bands, spin-polarised): 2.0 min on 16 vCPUs (AMD EPYC).", "Together these used 2.4 vCPU-hours."]}}